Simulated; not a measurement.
{"formula": "CaMgPt", "space_group": "Pnma", "property": "optical response and colour of a metal", "method": {"name": "r²SCAN", "program": "dft", "known_error": "In our tests on 21 metals, its reflectance near 633 nm missed the measured one by 4 percentage points in the median, but by 19 to 28 in copper, TiN and AuAl₂, and in an earlier test by 38 in VN."}, "notes": ["The spectrum is that of independent particles, without local fields or spin–orbit coupling. The free electrons' damping isn't calculated, but taken as 0.1 eV. The transitions between bands are smeared by 0.1 eV, and their lifetimes, which would smooth peaks and dips, are left out.", "A reflectance is a flat surface's at normal incidence, and the colour is that of its mirror reflection in daylight. They and ε are means over polarisations. The film is free-standing and has that mean ε, and the sunlight is AM1.5G. The sphere is far smaller than the wavelength, and a value for a range is a mean over photon energy.", "The lowest plasmon is taken as the first energy at which ε₁ rises through zero with an ε₂ under 2, or under 5 if that zero is sharp. The strongest peak of energy loss can lie far higher. Over 8 eV ε₁ often grazes zero, so the plasmon can be many eV wide, and another zero could have counted. Its energy hasn't been tested against measurement."], "structure": {"cell": {"a": 7.278, "b": 4.26, "c": 8.371}, "sites": [["Ca", "4c", 0.0303, 0.25, 0.175], ["Mg", "4c", 0.1393, 0.25, 0.5629], ["Pt", "4c", 0.2709, 0.25, 0.8761]], "relaxed_in": "r²SCAN", "starting_structure": "a calculated one from the Materials Cloud three-dimensional crystals database, as copied in the data set Massive Atomic Diversity"}, "values": {"unscreened_plasma_energy_of_free_electrons_eV": 4.33, "least_unscreened_plasma_energy_over_polarisations_eV": 4.17, "polarisation_of_plasmon_and_onset": "none, as they are those of the mean ε", "lowest_plasmon_eV": 9.04, "interband_onset_eV": null, "reflectance_percent": {"450 nm": 49, "550 nm": 65, "633 nm": 62, "650 nm": 61}, "permittivity_at_633_nm": {"ε1": -7.9, "ε2": 20}, "interband_ε2": {"0.5 eV": 53, "0.75 eV": 29, "1 eV": 24, "1.25 eV": 26, "1.5 eV": 25, "2 eV": 19, "3 eV": 8.2, "5 eV": 3.4}, "plasmonic_quality_−ε1/ε2_at_633_nm": 0.4, "colour_CIELAB": {"L*": 84, "a*": -5, "b*": 12, "C*": 13}, "sunlight_absorbed_by_an_opaque_piece_percent": 38, "daylight_through_a_10_nm_film_percent": 30, "width_of_hyperbolic_range_eV": 0.0, "absorption_of_a_small_sphere_in_water_um2_per_um3": {"400 to 700 nm": 25, "700 to 1350 nm": 5.7}, "mean_interband_ε2_from_800_to_2500_nm": 29}, "ground_state": {"method": "r²SCAN", "program": "dft", "energy_above_hull_meV_per_atom": 0, "magnetic_order": "none"}, "notes_on_the_results": {"notes": ["The free electrons' plasma energy is 4.33 eV (4.3 along a, 4.5 along b and 4.2 along c). With the transitions between bands, the lowest plasmon lies at 9.04 eV, where the mean ε₁ rises through zero and ε₂, with the free electrons' part, is 1.3.", "Up to 8 eV, the mean ε₂ of the transitions between bands has a local peak of 3.4 at 5.8 eV. It is already over 1 at 0.3 eV, the lowest energy that is looked at, so no onset is given. A clear window, in which it stays under 1 just above the plasmon, is looked for only where the plasmon lies under 5 eV.", "At 633 nm, depending on the polarisation, it reflects 62% along a, 61% along b and 64% along c, a contrast of 3 points.", "The absorption of a small sphere of it in water has no strong, clear peak between 0.5 and 5 eV, but rises to 151 μm² per μm³ by 5 eV. The sphere's plasmon needs ε₁ near −3.5 and a small ε₂.", "From 7.43 eV to 7.62 eV, ε₁ is negative for one polarisation and positive for another, and that is the widest of several such stretches. But to count as hyperbolic it has to be larger in size than ε₂ in both, and no such range is 0.05 eV wide. Within that stretch it comes nearest at 7.52 eV, where ε is −0.62 + 2.0i along a, 0.03 + 2.3i along b and −0.50 + 1.9i along c."]}, "run_times": {"this_property": ["r²SCAN single point with independent-particle optics (12 atoms, 240 k-points, 114 empty bands): 44 min on 4 vCPUs (AMD EPYC)."]}}